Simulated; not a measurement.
{"formula": "Cs3Sb2", "space_group": "C2/c", "property": "orbital make-up of the electronic states", "method": {"name": "r²SCAN+rVV10, with Löwdin's projections of the states", "program": "our DFT code", "known_error": "In our tests on 61 crystals, our DFT code and VASP agreed within 0.05 eV on a centre and 1 point on a share nine times in ten, but another choice of orbitals often changes a share by 10 to 60% of itself, and typically moves a centre by 0.1 eV, or by 0.3 for an early metal's d and 0.7 for a metal's p."}, "notes": ["Our DFT code projects the states on free atoms' orbitals, made orthogonal by Löwdin's method, and our own script averages over energy, so counts and shares are approximate.", "A shell's centre is the mean energy of the middle 80% of its filled states, over all its element's atoms, and its marks are the means around their 10% and 90% points. Its count includes its share of the bonds, so a formally empty shell has one too.", "Energies are from the Fermi level, and states are counted down to −17 eV. A shell may have gaps between its marks, so its centre is a mean and needn't be a level. Weight in a distant band can pull a mark far out, and the centre too.", "Densities of states are of both spins, and are converged to about 5%, except beside narrow peaks and in dips. Those at the Fermi level are averaged over about 0.1 eV, so beside a steep edge they take in its tail.", "The empty d shell of Cs isn't projected on, though those of Ca, Sr and Ba are. So the other atoms' figures take in part of that weight, and can read up to about a fifth higher than they would beside one of those three.", "The rest of the states lies in shells that aren't named, such as most elements' outer s, or in no orbital, as between the atoms. Most metals' empty p shells aren't projected on, so their neighbours' counts and shares take in part of that weight.", "These states are calculated without spin–orbit coupling, which would split Cs 5p and Sb 5p."], "caution": "The crystal's structure or ground state is in some doubt; see the notes after the results.", "structure": {"cell": {"a": 9.866, "b": 10.001, "c": 10.027, "beta": 103.63}, "sites": [["Cs", "4e", 0, 0.1641, 0.25], ["Cs", "8f", 0.2148, 0.4533, 0.988], ["Sb", "8f", 0.0919, 0.2191, 0.6644]], "relaxed_in": "r²SCAN+rVV10", "starting_structure": "a calculated one, made by putting other elements into a structure from the Materials Project or the Crystallography Open Database and relaxing it with the learned potential PET-OMat"}, "values": {"filled_shells": {"Cs 5p": {"electrons_per_atom": 6.0, "centre_eV": -9.85, "lower_mark_eV": -10.4, "upper_mark_eV": -9.4}, "Sb 5s": {"electrons_per_atom": 1.8, "centre_eV": -8.38, "lower_mark_eV": -10.5, "upper_mark_eV": -6.8}, "Sb 5p": {"electrons_per_atom": 4.1, "centre_eV": -1.47, "lower_mark_eV": -3.8, "upper_mark_eV": -0.3}}, "states_at_the_fermi_level_per_eV_per_atom": 0.62, "mean_states_per_eV_per_atom_in_ranges_from_the_fermi_level": {"−1.5 to 0 eV": 0.53, "−0.3 to 0 eV": 0.72, "0 to 0.3 eV": 0.63, "0 to 1.5 eV": 0.2}, "shares_at_the_fermi_level_percent": {"Sb 5p": 85, "the rest": 15}, "states_at_the_fermi_level_per_eV_per_atom_of_its_element": {"Sb 5s": 0.002, "Sb 5p": 1.32}}, "ground_state": {"method": "r²SCAN+rVV10", "program": "our DFT code", "energy_above_hull_meV_per_atom": 21, "magnetic_order": "ferromagnetic", "kind_of_order_is_decided_in_this_method": false}, "notes_on_the_results": {"notes": ["Within 1.5 eV of the Fermi level the density of states, per eV and atom and averaged over about 0.1 eV, is highest (1.02) at −0.35 eV. It stays above half of that from −0.72 to +0.23 eV. Unaveraged, it is under 0.002, as in a gap or a very light band, from about +0.38 to +0.98 eV.", "The remaining notes are on the crystal's structure and ground state.", "The magnetic order is undecided, since a rougher run with opposed spins, which are slight within the atomic spheres, ended near or below parallel spins and wasn't followed up. DFT often gives a metal weak moments that the real one lacks, so this one's may not be real."]}, "run_times": {"this_property": ["Our DFT code, r²SCAN+rVV10 single point with density of states (10 atoms, 100 k-points, 700-point k-mesh for the density of states, spin-polarised): 2.6 min on 16 vCPUs (Intel Xeon)."]}}